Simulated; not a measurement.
{"molecule": "BMe2(OSiMe3)", "what": "The cross section and rate for the ionisation of dimethyl(trimethylsiloxy)borane by electrons, with its polarisability, in the gas", "formula": "C5H15BOSi", "ligands": {"Me": "methyl", "OSiMe3": "trimethylsiloxo"}, "about": "Each species is calculated as one molecule in vacuum, in its lowest form found. Molecules are chosen to fill series, and some have never been made.", "series": ["The ions of MMe2(OSiMe3), in the gas", "The ions of B(OSiMe3)X2, in the gas", "The ions of BMe2X, in the gas"], "method": {"structure": "The lowest form found of the neutral, a singlet, from starts that the learned potential OrbMol-v2 proposed. It was relaxed in ωB97X-D3(BJ), in PySCF.", "cross_section": "The binary-encounter-Bethe (BEB) model of Kim and Rudd (Phys. Rev. A 50, 3954), a formula with no fitted constant, on the binding and kinetic energies of Hartree–Fock orbitals from PySCF 2.15.1. Those are in def2-TZVP. The level with the largest share (95%) of the orbital that ωB97X-D3(BJ)'s ion lacks is moved to ωB97M-V's vertical ionisation energy, as is any that lies above that, and the others keep Hartree–Fock's energies, which are often too deep. The rates depend strongly on those levels, so they're rougher than the peak. It's the total over all the ions that a collision gives, but leaves out excitation followed by autoionisation. Orbitals of like energies are listed together. Atoms beyond Ne have that basis uncontracted, and SBKJC core potentials, after Huo and Kim (Chem. Phys. Lett. 319, 576). Ionisation from those cores is left out.", "on_G₀W₀'s_levels": "The same sum, on ωB97X-D3(BJ)'s orbitals in that basis, with their binding energies from PySCF's G₀W₀ (density-fitted, by analytic continuation), and with no level moved. Each estimates a band of the photoelectron spectrum, without spin–orbit coupling, though beyond about 20 eV a real band often breaks up into satellites. Levels that DFT puts deeper than 40 eV only keep DFT's energies, and are marked so. A level's make-up is Löwdin's, in the free atoms' orbitals.", "dipole_and_polarisability": "ωB97M-V without its VV10 term, in PySCF, with all electrons in x2c-TZVPPall and diffuse functions. The polarisability is the electronic part alone, from the dipole in small static fields."}, "checks_against_measurements": ["On 13 measured peak cross sections of main-group molecules (etchants, CO2 and halides of Si, Ga, Ge and Sn), BEB on Hartree–Fock's levels is off by a mean of 1.54 Å² (20.6%), and it misses the limits that were set beforehand (20% in values, 50% in their differences, and 85% of those with the right sign). Its mean signed error is -9.8%, and its largest is 3.71 Å². Its differences between related molecules are 38% off, and 10 of the 11 that are clearly not zero have the right sign. On those 13, BEB on G₀W₀'s levels is off by 22.7%, and misses the limits too. On 7 more (alcohols, oxides of nitrogen and C2H2), which are too few to judge, the two are off by 12.5% and 20.6%, or 16.1% and 19.5% with a rough value for SiMe4.", "The rates, and the cross sections away from the peak, aren't checked.", "On 240 measured photoelectron bands up to 20 eV, of 50 small closed-shell molecules with no metal (matched in order), G₀W₀ is off by a mean of 0.24 eV (1.6%) and at most 1.0 eV, which passes the limit of 3% that was set beforehand. On 58 measured first bands of closed shells, many with heavy atoms, G₀W₀ is off by a mean of 0.15 eV (1.3%) and at most 0.5 eV, which passes the limit of 3% that was set beforehand. Radicals' aren't checked.", "On 16 measured polarisabilities (of hydrides, halides, three metallocenes and OsO4), ωB97M-V is off by a mean of 0.31 Å³ (3.6%), which passes the limit of 6% that was set beforehand, as do its trends. It had no case like this one, so this counts as unchecked."], "vertical_ionisation_energy_eV": {"ωB97M-V": 9.79, "PBE0-D3(BJ)": 9.37, "r²SCAN-D4": 9.06, "B2GP-PLYP-D3(BJ)": 9.77, "CCSD(T)": 9.97}, "Hartree–Fock_orbitals_[binding_eV,kinetic_eV,electrons]": [[11.2, 41.4, 2, "moved to the ionisation energy"], [11.6, 33.1, 2], [11.8, 30.9, 2], [13.8, 34.1, 4], [13.9, 39.9, 2], [14.3, 26.9, 4], [14.6, 26.4, 4], [15.0, 26.9, 4], [15.2, 24.0, 2], [15.7, 27.1, 2], [15.8, 31.5, 2], [16.0, 24.9, 2], [16.6, 38.3, 2], [20.0, 46.2, 2], [25.0, 33.3, 6], [25.9, 33.2, 2], [26.3, 29.3, 2], [36.2, 71.8, 2], [207.0, 296.7, 2], [304.6, 435.9, 10], [558.9, 794.3, 2]], "BEB_cross_section_Å²": {"10 eV": 0.024, "12 eV": 0.32, "15 eV": 1.55, "20 eV": 6.22, "30 eV": 13.1, "50 eV": 19.0, "70 eV": 20.3, "100 eV": 19.8, "200 eV": 15.7, "500 eV": 9.22, "1000 eV": 5.58}, "its_peak": {"eV": 76, "Å²": 20.3}, "BEB_rate_coefficient_for_Maxwellian_electrons_m³_per_s": {"kT = 2 eV": {"value": 2.7e-16, "with_the_methods'_highest_and_lowest_ionisation_energies": [2.6e-16, 3.4e-16]}, "kT = 3 eV": {"value": 2.7e-15, "with_the_methods'_highest_and_lowest_ionisation_energies": [2.7e-15, 3.1e-15]}, "kT = 5 eV": {"value": 2.1e-14, "with_the_methods'_highest_and_lowest_ionisation_energies": [2.1e-14, 2.3e-14]}, "kT = 10 eV": {"value": 1.3e-13, "with_the_methods'_highest_and_lowest_ionisation_energies": [1.3e-13, 1.3e-13]}}, "on_G₀W₀'s_levels": {"G₀W₀_levels_[binding_eV,kinetic_eV,electrons,make-up]": [[10.2, 46.1, 2, "48% C 2p, 31% O 2p"], [10.8, 35.5, 2, "61% C 2p"], [11.1, 31.1, 2, "67% C 2p"], [12.8, 38.3, 6, "41% C 2p, 28% O 2p"], [13.6, 27.6, 6, "57% C 2p, 38% H 1s"], [14.0, 27.4, 4, "58% C 2p, 32% H 1s"], [14.3, 25.4, 4, "58% C 2p, 34% H 1s"], [14.6, 28.7, 4, "48% C 2p, 22% H 1s"], [15.0, 25.4, 2, "54% C 2p, 27% H 1s"], [15.1, 32.4, 2, "44% C 2p, 20% O 2p"], [18.1, 45.1, 2, "56% O 2p"], [22.1, 34.1, 6, "50% C 2s, 36% H 1s"], [22.8, 34.1, 2, "49% C 2s, 32% H 1s"], [23.1, 29.6, 2, "48% C 2s, 31% H 1s"], [30.5, 72.2, 2, "70% O 2s"], [186.6, 296.2, 2, "99% B 1s", "DFT's"], [278.7, 435.5, 10, "99% C 1s", "DFT's"], [522.5, 793.8, 2, "100% O 1s", "DFT's"]], "BEB_cross_section_Å²": {"12 eV": 0.408, "15 eV": 2.31, "20 eV": 7.74, "30 eV": 15.4, "50 eV": 21.5, "70 eV": 22.7, "100 eV": 22.0, "200 eV": 17.3, "500 eV": 10.0, "1000 eV": 6.06}, "its_peak": {"eV": 72, "Å²": 22.7}, "BEB_rate_coefficient_for_Maxwellian_electrons_m³_per_s": {"kT = 2 eV": 3.5e-16, "kT = 3 eV": 3.5e-15, "kT = 5 eV": 2.6e-14, "kT = 10 eV": 1.5e-13}, "agreement": "Its first level, at 10.18 eV, is 4% above ωB97M-V's vertical ionisation energy. Its peak is 12% above that on Hartree–Fock's levels, and its rate at kT = 3 eV is 28% above theirs."}, "in_ωB97M-V": {"dipole_moment_D": 1.04, "mean_polarisability_Å³": 15.6}, "atoms_in_ωB97X-D3(BJ)_Å": "B 0.000 0.000 0.000; C -0.989 -1.129 -0.515; H -0.918 -2.051 0.083; H -0.868 -1.389 -1.578; H -2.024 -0.760 -0.392; C 0.433 0.057 1.518; H 0.876 1.022 1.807; H 1.194 -0.725 1.695; H -0.402 -0.178 2.199; C 1.222 2.934 -2.708; Si 0.365 1.298 -2.466; C 1.220 -0.031 -3.459; C -1.433 1.439 -2.951; O 0.495 0.950 -0.844; H 2.278 2.873 -2.400; H 1.192 3.243 -3.765; H 0.740 3.722 -2.108; H 0.737 -1.012 -3.337; H 1.205 0.221 -4.532; H 2.274 -0.130 -3.151; H -1.952 2.178 -2.320; H -1.520 1.772 -3.998; H -1.962 0.479 -2.858", "run_times": ["ωB97X-D3(BJ) relaxations of a neutral species, with its vibrations, and its single points in four functionals and with spin–orbit coupling, and its ions at that structure, its Hartree–Fock orbitals and its dipole in small fields, in PySCF (23 atoms): 1,065 s on 8 vCPUs (AMD EPYC).", "ωB97X-D3(BJ) single points of a neutral and its cation, with the neutral's Hartree–Fock orbitals and G0W0 levels, in PySCF (23 atoms): 203 s on 8 vCPUs (Intel Xeon)."]}